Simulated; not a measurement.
{"formula": "FeTe2", "space_group": "Pnnm", "property": "large polarons", "method": {"name": "r²SCAN, by Fröhlich's model and Feynman's solution of it, from the band masses, the Born charges and the vibrations at Γ", "program": "dft", "known_error": "In our tests on six simple semiconductors and halides, the electrons' coupling lay within 20% of the value that follows from measurements in five (listed by Devreese, arXiv:cond-mat/0004497) and was half of it in CuCl (whose measured phonon we took from memory), and holes, edges of d or f bands and compounds of Pb, Bi or Po weren't tested."}, "notes": ["Spin–orbit coupling is left out. Where an edge is made of the levels of Te, other than s levels, it can change that carrier's mass severalfold, and the other values change with the mass.", "Masses are in electron masses, at the polar phonons' energy from each band edge, and α is the Fröhlich coupling. The model leaves out short-range forces, which can trap a carrier whatever its α.", "Here k is in the reciprocal vectors of the cell that is given."], "caution": "Some of these results are doubtful; see the notes after them.", "values": {"electron_frohlich_coupling": 0.303, "electron_polaron_binding_meV": 11, "electron_polaron_mass_m_e": 1.6, "hole_frohlich_coupling": 0.17, "hole_polaron_binding_meV": 5.9, "hole_polaron_mass_m_e": 0.44, "mean_longitudinal_polar_phonon_meV": 35}, "structure": {"cell": {"a": 5.246, "b": 6.246, "c": 3.88}, "sites": [["Fe", "2a", 0, 0, 0], ["Te", "4g", 0.2241, 0.363, 0]], "relaxed_in": "r²SCAN", "starting_structure": "a calculated one from the Materials Project"}, "ground_state": {"method": "r²SCAN", "program": "dft", "energy_above_hull_meV_per_atom": 25, "magnetic_order": "none"}, "notes_on_the_results": {"notes": ["ε∞ is 20.01 and ε₀ is 26.9, and 1/ε∞ − 1/ε₀, as a mean over directions, is 0.0126. The longitudinal polar modes that screen most lie between 30 and 38 meV.", "Electrons, at the zone-boundary point k = (0, 0.5, 0.5): the conductivity mass is 1.5, and α uses ⟨√m⟩² = 1.5, over 2 bands. Summed over the polar modes, α is 0.30, and with a mean phonon of 35 meV the length √(ħ/2mω) is 8.7 Å. The polaron is bound by 10.6 meV, and its mass is 1.6. By direction and band, the masses run from about 0.76 to 2.8 or more, so one mass stands for them only roughly.", "Holes, at a point near k = (0.29, 0, 0): the conductivity mass is 0.43, and α uses ⟨√m⟩² = 0.45. Summed over the polar modes, α is 0.17, and with a mean phonon of 35 meV the length √(ħ/2mω) is 15.6 Å. The polaron is bound by 5.9 meV, and its mass is 0.44.", "With so narrow a calculated gap, ε∞ and a light band's mass can be far off, and the polarons' values with them.", "The remaining notes are on the crystal's structure and ground state.", "In r²SCAN, a gap as narrow as this crystal's is often half the real one, or less."]}, "run_times": {"this_property": ["r²SCAN DFPT Γ-point phonons, permittivity and Born charges with their ground state (6 atoms, 200 k-points, further k-points of its own for the field's response): 41 s on 16 vCPUs (AMD EPYC).", "r²SCAN single point with band energies, 4 runs (6 atoms, 200 k-points): from 8 s (bands at 10 k-points) to 13 s (bands at 99 k-points) on 4 vCPUs, summing to 39 s.", "Together these used 14 vCPU-minutes."]}}